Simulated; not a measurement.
{"formula": "CuAu2PS4", "space_group": "P1", "property": "large polarons", "method": {"name": "r²SCAN, by Fröhlich's model and Feynman's solution of it, from the band masses, the Born charges and the vibrations at Γ", "program": "dft", "known_error": "In our tests on six simple semiconductors and halides, the electrons' coupling lay within 20% of the value that follows from measurements in five (listed by Devreese, arXiv:cond-mat/0004497) and was half of it in CuCl (whose measured phonon we took from memory), and holes, edges of d or f bands and compounds of Pb, Bi or Po weren't tested."}, "notes": ["Spin–orbit coupling is left out. Where an edge is made of the levels of Au, other than s levels, it can change that carrier's mass severalfold, and the other values change with the mass.", "Masses are in electron masses, at the polar phonons' energy from each band edge, and α is the Fröhlich coupling. The model leaves out short-range forces, which can trap a carrier whatever its α.", "Here k is in the reciprocal vectors of the cell that is given.", "The remaining notes are on the crystal's structure and ground state.", "r²SCAN puts Cu's and Ag's filled d levels too high, so such a compound's gap is typically 0.6 to 1.1 eV too narrow, and can close.", "With spin–orbit coupling a gap in r²SCAN is usually too narrow, so it needn't be nearer the real one than the gap without."], "caution": "Some of these results are doubtful; see the notes after them.", "structure": {"cell": {"a": 5.914, "b": 5.968, "c": 6.129, "alpha": 118.1, "beta": 116.71, "gamma": 90.58}, "sites": [["Cu", "1a", 0, 0, 0], ["Au", "1a", 0.4802, 0.6387, 0.9466], ["Au", "1a", 0.4966, 0.7229, 0.4809], ["P", "1a", 0.7648, 0.2374, 0.4895], ["S", "1a", 0.0365, 0.5904, 0.6863], ["S", "1a", 0.4127, 0.2654, 0.2027], ["S", "1a", 0.697, 0.1824, 0.7728], ["S", "1a", 0.9074, 0.936, 0.291]], "relaxed_in": "r²SCAN", "starting_structure": "a calculated one from the Alexandria database"}, "values": {"electron_frohlich_coupling": 0.38, "electron_polaron_binding_meV": 9.3, "electron_polaron_mass_m_e": 0.42, "hole_frohlich_coupling": 0.408, "hole_polaron_binding_meV": 10, "hole_polaron_mass_m_e": 0.52, "mean_longitudinal_polar_phonon_meV": 25}, "ground_state": {"method": "r²SCAN", "program": "dft", "energy_above_hull_meV_per_atom": 57, "magnetic_order": "none"}, "notes_on_the_results": {"notes": ["ε∞ is 8.22 and ε₀ is 10.1, and 1/ε∞ − 1/ε₀, as a mean over directions, is 0.0223. The longitudinal polar modes that screen most lie between 7 and 64 meV. One mean stands for them only roughly.", "Electrons, at Γ: the conductivity mass is 0.40, and α uses ⟨√m⟩² = 0.42. Summed over the polar modes, α is 0.38, and with a mean phonon of 24 meV the length √(ħ/2mω) is 19.3 Å. The polaron is bound by 9.3 meV, and its mass is 0.42. By direction and band, the masses run from about 0.28 to 0.87 or more, so one mass stands for them only roughly.", "Holes, at the zone-boundary point k = (0.5, −0.5, 0): the conductivity mass is 0.47, and α uses ⟨√m⟩² = 0.54. Summed over the polar modes, α is 0.41, and with a mean phonon of 25 meV the length √(ħ/2mω) is 16.7 Å. The polaron is bound by 10.4 meV, and its mass is 0.52. With the band's anisotropy, the coupling is taken to add to the polaron's mass as α = 0.51 would in a round band. By direction and band, the masses run from about 0.30 to 2.0 or more, so one mass stands for them only roughly.", "With so narrow a calculated gap, ε∞ and a light band's mass can be far off, and the polarons' values with them."]}, "run_times": {"this_property": ["r²SCAN DFPT Γ-point phonons, permittivity and Born charges with their ground state (8 atoms, 5×5×5 k-mesh, further k-points of its own for the field's response): 35 s on 16 vCPUs (AMD EPYC).", "r²SCAN single point with band energies, 2 runs (8 atoms, 4×4×4 k-mesh, bands at 189 k-points): 5 s each on 16 vCPUs (AMD EPYC).", "Together these used 12 vCPU-minutes."]}}